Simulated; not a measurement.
{"formula": "BaSrCa2Rh", "space_group": "P4/mmm", "property": "electric field gradients and quadrupole couplings", "method": {"name": "r²SCAN", "program": "dft", "known_error": "In our tests on 74 crystals, none a known magnet or with a U, 83 quadrupole couplings lay typically 10% from the measured ones, but small ones can be far off, and in four salts with nearly degenerate d orbitals Fe's Mössbauer splittings were mostly 1.6 to 3 times too large."}, "notes": ["The gradients are for atoms at rest. Vzz is the tensor's principal value of largest size. A coupling is the size of eQVzz/h, for the isotope's tabulated quadrupole moment Q (Stone, IAEA, INDC(NDS)-0833, 2021).", "The gradients are those of the magnetic state, whose order, uneven filling of the orbitals or slight distortion can give a site a gradient or an asymmetry that the structure's symmetry forbids. Where it makes a site's atoms differ, the largest is given. An NQR line leaves out the hyperfine field of that order, which would split it."], "caution": "Some of these results are doubtful; see the notes after them.", "values": {"sites": {"Ba": {"Vzz_1e21_V_per_m2": -3.79, "asymmetry": 0.0, "Vzz_axis": "along c (towards a neighbouring Rh)", "isotope": "137Ba", "quadrupole_coupling_size_MHz": 21.6, "highest_NQR_line_MHz": 10.8}, "Sr": {"Vzz_1e21_V_per_m2": -0.86, "asymmetry": 0.0, "isotope": "87Sr", "quadrupole_coupling_size_MHz": 6.34, "highest_NQR_line_MHz": 1.06}, "Ca": {"Vzz_1e21_V_per_m2": -3.96, "asymmetry": 0.07, "isotope": "43Ca", "quadrupole_coupling_size_MHz": 3.91, "highest_NQR_line_MHz": 0.837}, "Rh": {"Vzz_1e21_V_per_m2": 1.74, "asymmetry": 0.0}}}, "structure": {"cell": {"a": 5.757, "c": 6.009}, "sites": [["Ba", "1a", 0, 0, 0], ["Sr", "1c", 0.5, 0.5, 0], ["Ca", "2e", 0, 0.5, 0.5], ["Rh", "1b", 0, 0, 0.5]], "relaxed_in": "r²SCAN", "starting_structure": "a calculated one from the Alexandria database"}, "ground_state": {"method": "r²SCAN", "program": "dft", "energy_above_hull_meV_per_atom": 78, "magnetic_order": "ferromagnetic", "kind_of_order_is_decided_in_this_method": false}, "notes_on_the_results": {"notes": ["At Sr, Ca and Rh, a coarser mesh of k-points may change the gradient by up to a quarter, or by 0.04 × 10²¹ V/m² where it is small.", "The remaining notes are on the crystal's structure and ground state.", "The magnetic order is undecided, since no order with opposed spins was tried. DFT often gives a metal weak moments that the real one lacks, so this one's may not be real."]}, "run_times": {"this_property": ["r²SCAN single point with electric field gradients (5 atoms, 2,016 k-points, spin-polarised): 53 s on 16 vCPUs (Intel Xeon).", "r²SCAN single point with electric field gradients (5 atoms, 896 k-points, spin-polarised): 2.4 min on 4 vCPUs (Intel Xeon).", "Together these used 24 vCPU-minutes."]}}